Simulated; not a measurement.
{"formula": "Ga3AlP4", "space_group": "P-43m", "property": "a dopant's or impurity's charge states, levels and formation energy", "of": {"defect": "Rh on Ga's site"}, "series": ["Guests on Ga's site in Ga3AlP4 (P-43m)", "Rh on Ga's site in different crystals"], "results": {"r²SCAN": {"method": {"name": "r²SCAN supercell at one k-point, searched from several starting structures in PBEsol, corrected for its size, and set against HSE06's band edges, with the energies of the states that are stable or nearly so from a larger supercell of 96 atoms", "program": "VASP 6.6.1 for the supercells and the alignment of the band edges, and our DFT code for the host's permittivities, gap in HSE06 and competing phases, with our own scripts for the search, the relaxations and the size correction", "known_error": "As it's run here, against 33 measured levels of 4d and 5d metals on a site (21 in Si or Ge), this method was 0.18 eV off on average, or 14% of the gap (35% at worst), and mostly too high, where guessing mid-gap is 26% off. Any that it didn't find in the gap (5) count as at its edge. That passed our mark. The tests of the method as it's run here weren't blind: the calculation, and our rules for which values count, were refined after results on those cases had been seen, though nothing was fitted to them. Formation energies were checked only for 8 interstitial 3d metals in Si, and were 0.43 eV (16%) from measured ones on average, and mostly too low.", "formation_energies": "They are VASP's, all lowered by 0.01 eV, which is our DFT code's difference from it on single points at a charge of 0, each with its own elements. That is because VASP's PAW files here are lighter."}, "values": {"host_band_gap_in_HSE06_eV": 2.29, "stable_charges": [2, 1, 0, -1, -2], "transition_levels": [{"charges": "+2/+1", "above_valence_band_eV": 0.16, "below_conduction_band_eV": 2.13}, {"charges": "+1/0", "above_valence_band_eV": 0.67, "below_conduction_band_eV": 1.62}, {"charges": "0/-1", "above_valence_band_eV": 1.19, "below_conduction_band_eV": 1.1}, {"charges": "-1/-2", "above_valence_band_eV": 2.04, "below_conduction_band_eV": 0.24}], "formation_energy_with_fermi_level_at_valence_band_top_eV": {"+2": 1.7, "+1": 1.86, "0": 2.53, "-1": 3.72, "-2": 5.76, "-3": 8.36, "-4": 11.33}, "formation_energy_with_fermi_level_in_mid_gap_eV": 2.53, "growth_for_these_energies": {"favours_the_defect": "most", "chemical_potentials_from_elements_at_0_K_eV": {"Rh": -1.3, "Ga": -0.59}, "in_equilibrium_with": ["solid GaP from the Materials Project", "solid AlP from the Materials Project", "solid RhP₂ from the Materials Project", "solid RhAl from the Materials Project"]}, "unpaired_electrons": {"+2": 0, "+1": 1, "0": null, "-1": null, "-2": 2}}, "bader_charges": {"method": "Bader's partition of r²SCAN's density in our DFT code, on VASP's structures and spins, in units of e. They are usually much smaller than formal charges.", "by_the_cell's_charge": {"+2": {"guest": 0.02, "atom_that_it_replaces": 0.92, "nearest_neighbours": [{"element": "P", "count": 4, "mean_charge": -0.83, "in_the_perfect_crystal": -1.24}]}, "+1": {"guest": 0.03, "atom_that_it_replaces": 0.92, "nearest_neighbours": [{"element": "P", "count": 4, "mean_charge": -0.92, "in_the_perfect_crystal": -1.24}]}, "0": {"guest": 0.0, "atom_that_it_replaces": 0.92, "nearest_neighbours": [{"element": "P", "count": 4, "mean_charge": -0.99, "in_the_perfect_crystal": -1.24}]}, "−1": {"guest": 0.04, "atom_that_it_replaces": 0.92, "nearest_neighbours": [{"element": "P", "count": 4, "mean_charge": -1.1, "in_the_perfect_crystal": -1.24}]}, "−2": {"guest": -0.09, "atom_that_it_replaces": 0.92, "nearest_neighbours": [{"element": "P", "count": 4, "mean_charge": -1.14, "in_the_perfect_crystal": -1.24}]}}}, "second_code": {"method": "Our DFT code repeated the stable states in r²SCAN as single points on VASP's structures and spins, with its own PAW files and its own energies of the elements. It then searched each for a lower electronic state, with the spin free and the atoms held. The structures, the band edges, any change in a larger supercell and any hydrogen-like estimate are taken from the first calculation, so those aren't checked.", "levels_above_valence_band": {"(+2/+1)": {"VASP_eV": 0.16, "dft_eV": 0.16, "difference_as_percent_of_the_gap": 0.0}, "(+1/0)": {"VASP_eV": 0.67, "dft_eV": 0.68, "difference_as_percent_of_the_gap": 0.3}, "(0/−1)": {"VASP_eV": 1.19, "dft_eV": 1.18, "difference_as_percent_of_the_gap": -0.3}, "(−1/−2)": {"VASP_eV": 2.04, "dft_eV": 2.02, "difference_as_percent_of_the_gap": -0.9}}, "formation_energy_from_the_elements_in_mid_gap": {"VASP_eV": 1.83, "dft_eV": 1.82, "difference_as_percent": -0.5}, "search_by_charge": {"+2": "It found no state more than 0.05 eV lower.", "+1": "It found no state more than 0.05 eV lower.", "0": "It found no state more than 0.05 eV lower.", "−1": "It found no state more than 0.05 eV lower.", "−2": "It found no state more than 0.05 eV lower."}}, "g0w0": {"method": "Our DFT code ran G₀W₀ from r²SCAN, without spin–orbit coupling, on the host's own cell, with a k-mesh of 3×3×3, and on the defect's closed shells, with the supercell's 48 sites and one k-point. A closed shell's quasiparticle gives the level with the atoms held, and our own code corrects that for the cell's size, taking its charge as a point. VASP's energy of the relaxation that follows is added where an electron leaves, and subtracted where one arrives. A level that takes several electrons at once is the mean of its steps. These levels weren't converged in the cell's size or checked against measurements, and a d or f level can depend strongly on the functional from which G₀W₀ starts.", "host's_gap_eV": 2.5, "levels": {"(+2/+1)": {"r²SCAN's_level_as_percent_of_HSE06's_gap": 7, "G₀W₀'s_level_above_its_valence_band_eV": 0.18, "as_percent_of_its_gap": 7, "steps": [{"from_charge": 2, "to_charge": 1, "G₀W₀'s_level_with_the_atoms_held_eV": 0.24, "r²SCAN's_relaxation_energy_eV": 0.18, "change_in_a_larger_supercell_eV": 0.12}]}, "(+1/0)": {"r²SCAN's_level_as_percent_of_HSE06's_gap": 29, "G₀W₀'s_level_above_its_valence_band_eV": 0.76, "as_percent_of_its_gap": 31, "steps": [{"from_charge": 0, "to_charge": 1, "G₀W₀'s_level_with_the_atoms_held_eV": 0.47, "r²SCAN's_relaxation_energy_eV": 0.22, "change_in_a_larger_supercell_eV": 0.07}]}}}}, "HSE06": {"method": {"name": "HSE06 supercell at one k-point, with the atoms relaxed from where r²SCAN left them after a search in PBEsol, and corrected for its size, with r²SCAN's changes of energy in a larger supercell of 96 atoms", "program": "Our DFT code, after the semilocal runs in VASP 6.6.1, with our own scripts for the search, the relaxations and the size correction", "known_error": "As it's run here, against 33 measured levels of 4d and 5d metals on a site (21 in Si or Ge), this method was 0.12 eV off on average, or 10% of the gap (32% at worst), and mostly too high, where guessing mid-gap is 26% off. Any that it didn't find in the gap (6) count as at its edge. That passed our mark. The tests of the method as it's run here weren't blind: the calculation, and our rules for which values count, were refined after results on those cases had been seen, though nothing was fitted to them."}, "values": {"host_band_gap_eV": 2.29, "stable_charges": [2, 1, 0, -1, -2], "transition_levels": [{"charges": "+2/+1", "above_valence_band_eV": 0.04, "below_conduction_band_eV": 2.25}, {"charges": "+1/0", "above_valence_band_eV": 0.54, "below_conduction_band_eV": 1.75}, {"charges": "0/-1", "above_valence_band_eV": 1.14, "below_conduction_band_eV": 1.15}, {"charges": "-1/-2", "above_valence_band_eV": 2.02, "below_conduction_band_eV": 0.26}], "capture_of_a_carrier": {"charge_before": 1, "captures": "electron", "zero_phonon_line_eV": 1.75, "relaxation_energy_eV": 0.25, "mean_phonon_energy_meV": 28, "huang_rhys_factor": 8.6, "classical_barrier_to_nonradiative_capture_eV": 2.3, "emission_peak_if_radiative_eV": 1.5, "emission_width_at_300_K_eV": 0.28}}}, "DD-RSH-CAM": {"method": {"name": "DD-RSH-CAM supercell at one k-point, with the atoms relaxed from where r²SCAN left them after a search in PBEsol, and corrected for its size, with r²SCAN's changes of energy in a larger supercell of 96 atoms", "program": "Our DFT code, after the semilocal runs in VASP 6.6.1, with our own scripts for the search, the relaxations and the size correction", "known_error": "As it's run here, against 31 measured levels of 4d and 5d metals on a site (21 in Si or Ge), this method was 0.17 eV off on average, or 13% of the gap (32% at worst), and mostly too high, where guessing mid-gap is 25% off. Any that it didn't find in the gap (6) count as at its edge. That passed our mark. It gave no value for 2 more. The tests of the method as it's run here weren't blind: the calculation, and our rules for which values count, were refined after results on those cases had been seen, though nothing was fitted to them."}, "values": {"host_band_gap_eV": 2.37, "stable_charges": [2, 1, 0, -1, -2], "transition_levels": [{"charges": "+2/+1", "above_valence_band_eV": 0.1, "below_conduction_band_eV": 2.28}, {"charges": "+1/0", "above_valence_band_eV": 0.6, "below_conduction_band_eV": 1.77}, {"charges": "0/-1", "above_valence_band_eV": 1.08, "below_conduction_band_eV": 1.3}, {"charges": "-1/-2", "above_valence_band_eV": 2.16, "below_conduction_band_eV": 0.22}], "capture_of_a_carrier": {"charge_before": 1, "captures": "electron", "zero_phonon_line_eV": 1.77, "relaxation_energy_eV": 0.26, "mean_phonon_energy_meV": 28, "huang_rhys_factor": 9.3, "classical_barrier_to_nonradiative_capture_eV": 2.16, "emission_peak_if_radiative_eV": 1.51, "emission_width_at_300_K_eV": 0.29}}}}, "formation_energy_from_the_elements_in_mid_gap": {"about": "The guest comes from its element at 0 K, and any atom that it replaces returns to its own, so no compound limits their chemical potentials. The Fermi level is in the middle of HSE06's gap, and each method has its own lowest charge there. The elements have r²SCAN's structures and magnetic orders in each method, but for weak moments and moves worth under 0.05 eV, and any change that r²SCAN found in a larger supercell is added in each. Unless it's noted otherwise, the r²SCAN and rev-vdW-DF2 values are VASP's, shifted by our DFT code's difference from it on single points in r²SCAN. The HSE06 value comes from the same code and supercells as its levels, with no dispersion forces. The rev-vdW-DF2 value comes from single points in VASP on r²SCAN's structures and spins, at each charge within 0.5 eV of the lowest in r²SCAN. HSE06's and rev-vdW-DF2's formation energies haven't been checked against measurements. The charge in mid-gap is 0 in r²SCAN, −1 in HSE06, 0 in rev-vdW-DF2. HSE06's value rests on elemental Rh, and a hybrid is poorly suited to a metal with partly filled d bands.", "r²SCAN": {"program": "VASP, shifted towards our DFT code", "charge": 0, "energy_eV": 1.82}, "HSE06": {"program": "our DFT code", "charge": -1, "energy_eV": 1.57, "by_charge_with_fermi_level_at_valence_band_top_eV": {"+2": 1.01, "+1": 1.04, "0": 1.58, "−1": 2.72, "−2": 4.74}}, "rev-vdW-DF2": {"program": "VASP, shifted towards our DFT code", "charge": 0, "energy_eV": 1.72}, "agreement": {"on_the_sign": "they agree", "spread_eV": 0.25, "spread_as_percent_of_the_mean_size": 15}}, "explaining_quantities": {"about": "These are for the first supercell, and the charges that came out stable, except those whose energy is only an estimate. Each functional relaxes from the last one's structure, and stops once it's predicted to gain under 8 meV more (16 in r²SCAN, after its first step), so distances may be a few hundredths of an Å off its own minimum, or still the last one's. One k-point can split bonds that should be equal, by as much as 6% for a soft centre in a narrow gap, and so a splitting of that size doesn't show a real distortion. A guest's move off its site may be false too. Orbitals are Kohn–Sham ones at the supercell's one k-point, which misses the band edges, and count from that functional's own valence-band top with no correction for the cell's charge, so they aren't transition levels. The nearest atoms needn't all be bonded.", "host_band_edges_on_r²SCAN's_structure_with_the_mean_potentials_aligned": {"r²SCAN": {"valence_band_top_eV": 0.0, "conduction_band_bottom_eV": 1.89}, "HSE06": {"valence_band_top_eV": -0.26, "conduction_band_bottom_eV": 2.03}}, "host_static_permittivity_in_r²SCAN_principal_values": [10.9, 10.9, 10.9], "r²SCAN": {"moments_and_shares": "within VASP's atomic spheres", "nearest_atoms_of_the_replaced_atom_Å": {"P": [2.36, 2.36, 2.36, 2.36]}, "by_charge": {"+2": {"nearest_atoms_Å": {"P": [2.28, 2.28, 2.29, 2.29]}, "guest_off_its_site_Å": 0.02, "largest_move_of_a_host_atom_Å": 0.09, "the_cell's_moment_μB": 0, "highest_filled_orbital": {"eV": -0.7, "percent_on_the_guest": 5}, "lowest_empty_orbital": {"eV": 0.29, "percent_on_the_guest": 44}}, "+1": {"nearest_atoms_Å": {"P": [2.3, 2.3, 2.31, 2.31]}, "guest_off_its_site_Å": 0.09, "largest_move_of_a_host_atom_Å": 0.12, "the_cell's_moment_μB": 1, "moment_on_the_guest_μB": 0.37, "highest_filled_orbital": {"eV": 0.08, "percent_on_the_guest": 42}, "lowest_empty_orbital": {"eV": 0.57, "percent_on_the_guest": 47}}, "0": {"is_settled": false, "nearest_atoms_Å": {"P": [2.29, 2.29, 2.31, 2.31]}, "guest_off_its_site_Å": 0.25, "largest_move_of_a_host_atom_Å": 0.21, "the_cell's_moment_μB": 0, "highest_filled_orbital": {"eV": 0.39, "percent_on_the_guest": 47}, "lowest_empty_orbital": {"eV": 0.9, "percent_on_the_guest": 51}}, "-1": {"is_settled": false, "nearest_atoms_Å": {"P": [2.34, 2.33, 2.34, 2.34]}, "guest_off_its_site_Å": 0.01, "largest_move_of_a_host_atom_Å": 0.03, "the_cell's_moment_μB": 3, "moment_on_the_guest_μB": 1.32, "highest_filled_orbital": {"eV": 0.6, "percent_on_the_guest": 48}, "lowest_empty_orbital": {"eV": 1.39, "percent_on_the_guest": 59}}, "-2": {"nearest_atoms_Å": {"P": [2.3, 2.3, 2.33, 2.33]}, "guest_off_its_site_Å": 0.18, "largest_move_of_a_host_atom_Å": 0.14, "the_cell's_moment_μB": 2, "moment_on_the_guest_μB": 0.92, "highest_filled_orbital": {"eV": 1.17, "percent_on_the_guest": 57}, "lowest_empty_orbital": {"eV": 1.81, "percent_on_the_guest": 58}}}}, "HSE06": {"moments_and_shares": "Hirshfeld's and Voronoi's, in our DFT code", "nearest_atoms_of_the_replaced_atom_Å": {"P": [2.36, 2.36, 2.36, 2.36]}, "by_charge": {"+2": {"nearest_atoms_Å": {"P": [2.26, 2.27, 2.27, 2.28]}, "guest_off_its_site_Å": 0.01, "largest_move_of_a_host_atom_Å": 0.11, "the_cell's_moment_μB": 0, "highest_filled_orbital": {"eV": -0.75, "percent_on_the_guest": 2}, "lowest_empty_orbital": {"eV": 0.7, "percent_on_the_guest": 28}}, "+1": {"nearest_atoms_Å": {"P": [2.28, 2.28, 2.29, 2.3]}, "guest_off_its_site_Å": 0.1, "largest_move_of_a_host_atom_Å": 0.15, "the_cell's_moment_μB": 1, "moment_on_the_guest_μB": 0.39, "highest_filled_orbital": {"eV": -0.05, "percent_on_the_guest": 22}, "lowest_empty_orbital": {"eV": 1.03, "percent_on_the_guest": 32}}, "0": {"nearest_atoms_Å": {"P": [2.28, 2.28, 2.3, 2.3]}, "guest_off_its_site_Å": 0.28, "largest_move_of_a_host_atom_Å": 0.24, "the_cell's_moment_μB": 0, "highest_filled_orbital": {"eV": 0.17, "percent_on_the_guest": 25}, "lowest_empty_orbital": {"eV": 1.4, "percent_on_the_guest": 34}}, "-1": {"no_atom_moved_in_this_functional": true, "nearest_atoms_Å": {"P": [2.34, 2.33, 2.34, 2.34]}, "guest_off_its_site_Å": 0.01, "largest_move_of_a_host_atom_Å": 0.03, "the_cell's_moment_μB": 3, "moment_on_the_guest_μB": 1.48, "highest_filled_orbital": {"eV": 0.48, "percent_on_the_guest": 27}, "lowest_empty_orbital": {"eV": 1.95, "percent_on_the_guest": 38}}, "-2": {"nearest_atoms_Å": {"P": [2.31, 2.31, 2.34, 2.34]}, "guest_off_its_site_Å": 0.19, "largest_move_of_a_host_atom_Å": 0.14, "the_cell's_moment_μB": 2, "moment_on_the_guest_μB": 1.06, "highest_filled_orbital": {"eV": 1.04, "percent_on_the_guest": 36}, "lowest_empty_orbital": {"eV": 2.39, "percent_on_the_guest": 32}}}}, "DD-RSH-CAM": {"moments_and_shares": "Hirshfeld's and Voronoi's, in our DFT code", "nearest_atoms_of_the_replaced_atom_Å": {"P": [2.37, 2.37, 2.37, 2.37]}, "by_charge": {"+2": {"nearest_atoms_Å": {"P": [2.25, 2.25, 2.26, 2.26]}, "guest_off_its_site_Å": 0.02, "largest_move_of_a_host_atom_Å": 0.13, "the_cell's_moment_μB": 0, "highest_filled_orbital": {"eV": -0.73, "percent_on_the_guest": 1}, "lowest_empty_orbital": {"eV": 0.88, "percent_on_the_guest": 27}}, "+1": {"nearest_atoms_Å": {"P": [2.27, 2.27, 2.29, 2.29]}, "guest_off_its_site_Å": 0.1, "largest_move_of_a_host_atom_Å": 0.16, "the_cell's_moment_μB": 1, "moment_on_the_guest_μB": 0.43, "highest_filled_orbital": {"eV": -0.08, "percent_on_the_guest": 19}, "lowest_empty_orbital": {"eV": 1.21, "percent_on_the_guest": 30}}, "0": {"nearest_atoms_Å": {"P": [2.28, 2.28, 2.29, 2.29]}, "guest_off_its_site_Å": 0.29, "largest_move_of_a_host_atom_Å": 0.26, "the_cell's_moment_μB": 0, "highest_filled_orbital": {"eV": 0.12, "percent_on_the_guest": 22}, "lowest_empty_orbital": {"eV": 1.61, "percent_on_the_guest": 33}}, "-1": {"nearest_atoms_Å": {"P": [2.35, 2.35, 2.35, 2.35]}, "guest_off_its_site_Å": 0.0, "largest_move_of_a_host_atom_Å": 0.03, "the_cell's_moment_μB": 3, "moment_on_the_guest_μB": 1.65, "highest_filled_orbital": {"eV": 0.33, "percent_on_the_guest": 22}, "lowest_empty_orbital": {"eV": 2.22, "percent_on_the_guest": 38}}, "-2": {"nearest_atoms_Å": {"P": [2.31, 2.31, 2.35, 2.35]}, "guest_off_its_site_Å": 0.2, "largest_move_of_a_host_atom_Å": 0.14, "the_cell's_moment_μB": 2, "moment_on_the_guest_μB": 1.19, "highest_filled_orbital": {"eV": 1.01, "percent_on_the_guest": 34}, "lowest_empty_orbital": {"eV": 2.66, "percent_on_the_guest": 24}}}}}, "structure": {"host": {"relaxed_in": "r²SCAN", "relaxed_by": "our DFT code", "cell": {"a": 5.459}, "sites": [["Ga", "3c", 0, 0.5, 0.5], ["Al", "1a", 0, 0, 0], ["P", "4e", 0.25, 0.25, 0.25]], "starting_structure": "an ordered model of a disordered alloy, made by putting other elements into a structure from the Materials Project or the Crystallography Open Database and relaxing it with the learned potential PET-OMat"}, "defect_in_r²SCAN": {"supercell_vectors_Å": [[-5.459, -5.459, 5.459], [-5.459, 5.459, 5.459], [-5.459, 0.0, -10.919]], "the_16_nearest_atoms_from_the_guest_by_charge_Å": {"+2": [["P", 1.33, 1.31, 1.3], ["P", -1.32, 1.31, -1.32], ["P", 1.33, -1.31, -1.32], ["P", -1.33, -1.33, 1.31], ["Al", 0.06, -2.73, 2.71], ["Al", -0.05, -2.72, -2.73], ["Al", -0.03, 2.73, 2.73], ["Ga", -2.73, -2.74, -0.06], ["Ga", -2.73, 0.05, 2.73], ["Ga", 2.74, -2.74, 0.04], ["Ga", -2.74, 2.74, 0.04], ["Ga", 2.76, -0.05, 2.73], ["Al", 0.05, 2.74, -2.75], ["Ga", -2.74, -0.05, -2.75], ["Ga", 2.75, 0.05, -2.76], ["Ga", 2.77, 2.74, -0.06]], "+1": [["P", 1.3, 1.38, 1.29], ["P", -1.31, 1.38, -1.28], ["P", -1.41, -1.19, 1.39], ["P", 1.41, -1.19, -1.38], ["Al", -0.02, -2.6, -2.72], ["Al", 0.02, -2.6, 2.72], ["Ga", -2.74, -2.61, -0.02], ["Ga", 2.74, -2.61, 0.02], ["Ga", -2.73, 0.06, -2.72], ["Ga", 2.73, 0.06, 2.72], ["Al", 0.03, 2.8, -2.71], ["Al", -0.03, 2.8, 2.72], ["Ga", 2.73, 2.81, -0.04], ["Ga", -2.73, 2.81, 0.04], ["Ga", -2.78, 0.13, 2.78], ["Ga", 2.78, 0.13, -2.78]], "0, not settled": [["P", -1.48, -0.98, 1.44], ["P", 1.47, -1.0, -1.45], ["P", -1.26, 1.48, -1.24], ["P", 1.24, 1.49, 1.26], ["Al", -0.02, -2.41, 2.71], ["Al", 0.0, -2.41, -2.71], ["Ga", 2.73, -2.43, -0.01], ["Ga", -2.75, -2.42, 0.02], ["Ga", 2.7, 0.23, 2.7], ["Ga", -2.71, 0.23, -2.69], ["Al", 0.01, 2.92, -2.68], ["Ga", 2.69, 2.92, -0.02], ["Ga", -2.7, 2.92, 0.02], ["Al", -0.02, 2.92, 2.69], ["Ga", 2.82, 0.26, -2.82], ["Ga", -2.83, 0.27, 2.83]], "-1, not settled": [["P", 1.35, -1.34, -1.35], ["P", 1.35, 1.35, 1.34], ["P", -1.34, 1.35, -1.35], ["P", -1.35, -1.35, 1.35], ["Al", -0.01, -2.72, 2.72], ["Ga", 2.72, 0.03, 2.71], ["Al", 0.01, 2.72, 2.71], ["Ga", -2.72, 0.03, -2.72], ["Al", 0.01, -2.71, -2.72], ["Ga", -2.72, -0.02, 2.71], ["Al", -0.01, 2.72, -2.72], ["Ga", -2.72, 2.72, -0.02], ["Ga", -2.72, -2.72, 0.02], ["Ga", 2.72, -2.72, -0.03], ["Ga", 2.72, 2.72, 0.01], ["Ga", 2.72, -0.02, -2.72]], "-2": [["P", 1.42, -1.14, -1.41], ["P", -1.42, -1.14, 1.41], ["P", 1.28, 1.46, 1.29], ["P", -1.29, 1.46, -1.29], ["Al", 0.04, -2.52, -2.71], ["Al", -0.04, -2.52, 2.72], ["Ga", 2.73, -2.53, -0.05], ["Ga", -2.73, -2.52, 0.06], ["Ga", 2.69, 0.22, 2.69], ["Ga", -2.7, 0.22, -2.69], ["Ga", 2.76, 0.14, -2.76], ["Ga", -2.77, 0.13, 2.76], ["Al", -0.02, 2.85, -2.68], ["Al", 0.02, 2.85, 2.68], ["Ga", 2.69, 2.85, 0.03], ["Ga", -2.69, 2.85, -0.03]]}}}, "notes": {"on all the methods": ["Charges from +2 to −4 were calculated, in a supercell of 48 atoms whose images lie 9.5 Å apart. There, at one mean-value k-point, away from Γ, VASP relaxed 61 defect structures with PBEsol, and then, with r²SCAN, the best at each charge that the defect held. A relaxation stops, often at its first step in the second functional, once it is predicted to gain under 4 meV more in the first or 8 meV in the second (16 after its first step), and that gain is counted. One that runs out of steps may have up to 50 meV left. The size correction (after Kumagai and Oba) uses a static permittivity of 10.9. Of the structures in PBEsol, 32 began from random distortions, at charges of +2, +1, 0, −1, −2 and −3. Where PBEsol left other forms near the best there, the lowest few were relaxed in r²SCAN too. That stage found no clearly lower state that is counted.", "An electron that might trap itself beside it wasn't sought.", "Only the nearest neighbours are listed, so longer bonds may be left out.", "Every value leaves out spin–orbit coupling, which in r²SCAN narrows the host's gap by 0.02 eV (1%).", "The host was relaxed with its symmetry kept. On a coarser k-mesh that both codes took, VASP's gap with the supercell's PAW files differs from our DFT code's in HSE06 by +0.000 eV (+0.0%), and in DD-RSH-CAM by +0.007 eV (+0.3%).", "DD-RSH-CAM's share of exact exchange comes from the electronic permittivity in r²SCAN, and wasn't made self-consistent. Fitted to the screening in the random-phase approximation on r²SCAN's bands, its inverse range is 1.25 Å⁻¹.", "The search can still miss a lower structure. In 91 settled defects of a random sample, twelve further random starting structures at each charge that they held lowered the least energy at some Fermi level by over 0.1 eV in 11, in r²SCAN's first supercell. The median of those falls was 0.4 eV (17% of the gap), and the largest 1.9 eV. Counting unstable charges too, 27 of 424 states fell by over 0.1 eV. This record's values include no such further random structures.", "To scale any error here, 0.1 eV is 4.4% of this crystal's gap in HSE06. The tests and other runs of ours that the methods' notes cite mostly used earlier builds of the programs."], "on r²SCAN": ["Aligned by the mean electrostatic potential, HSE06's valence-band top lies 0.26 eV below r²SCAN's, and its conduction-band bottom 0.14 eV above r²SCAN's, whose gap is 1.89 eV with the supercell's settings. Unless it is said below, a deep level stays put while those edges move, so its depth changes by that edge's shift.", "With r²SCAN, VASP also relaxed the states that are stable or nearly so in a larger supercell, of 96 atoms whose images lie 13.4 Å apart, and corrected them likewise. That changed their energies by −0.42 eV at +2, −0.29 eV at +1, −0.27 eV at +1 with the hole trapped, −0.22 eV at 0, −0.09 eV at −1 and 0.00 eV at −2. The results include those changes, while the structures and the relaxation that follows a capture are the first cell's. Any other charge takes the change of the nearest one that was repeated without a trapped carrier. Counting from the valence-band top, the first cell alone gave (+2/+1) at 0.04 eV; (+1/0) at 0.60 eV; (0/−1) at 1.07 eV; (−1/−2) at 1.96 eV. A still larger cell might move (+2/+1), (0/−1) and the formation energy by up to as much again, either way.", "At a charge of 0, it has 4 P at 2.30 Å, where Ga had 4 P at 2.36 Å. At a charge of −1, with three unpaired electrons and 66% of the atoms' spin on one Rh, it has 4 P at 2.34 Å, where Ga had 4 P at 2.36 Å. At a charge of +1, with one unpaired electron and 55% of the atoms' spin on one Rh, it has 4 P at 2.30 Å, where Ga had 4 P at 2.36 Å. At a charge of +2, it has 4 P at 2.29 Å, where Ga had 4 P at 2.36 Å. At a charge of −2, with two unpaired electrons and 69% of the atoms' spin on one Rh, it has 4 P at 2.30 to 2.33 Å, where Ga had 4 P at 2.36 Å.", "These energies put the crystal 3 meV per atom above its competing phases of other formulas, which is within the functional's error, so it is taken as level with them, which narrows the chemical potentials' range or fixes them.", "Of that relaxation, 0.04 eV is the correction for the cell's size, mostly for the ions' polarisation beyond it. The motion and its forces are only those within the cell. By the forces that set off that motion, the phonons' mean energy is 28 meV, and so the Huang–Rhys factor is 8.6. That makes the band 0.19 eV wide at half its height in the cold, and 0.27 eV at 300 K. The two states' parabolas cross 2.0 eV up, which is the classical barrier to capture without light. Any error in HSE06's gap passes into these energies. Stiff modes rule the phonons' mean energy, so the Huang–Rhys factor is a lower bound. This isn't the light of a transition within Rh's own d or f shells, which wasn't calculated. In our tests of an earlier version of this method in GaN, emission peaks were 0.15 to 0.9 eV too low, or 4 to 26% of its gap.", "Where Rh has a partly filled d or f shell, its levels are less sure, since r²SCAN misplaces such a shell. The spin isn't settled, since in the first supercell, with two unpaired electrons the charge of 0 lies only about 0.01 eV higher than with none; and with one unpaired electron the charge of −1 lies only about 0.14 eV higher than with three. That near the valence-band top, and at so high a charge, (+2/+1) may not lie in the gap at all, given the error of the correction for the cell's size. That near the conduction-band bottom, and at so high a charge, (−1/−2) may not lie in the gap at all, given the error of the correction for the cell's size. No sure result came of the search for a distortion that traps a hole at a charge of 0, so a lower state at a charge of +1 may have been missed.", "The size correction reaches 2.4 eV in the first supercell, so the energy at a charge of −4 is less sure. The level (+2/+1) lies inside r²SCAN's own valence band, and would leave the gap if it moved with that edge to HSE06's.", "The chemical potentials rest on energies at 0 K in r²SCAN, by our DFT code, of the elements, the host and any competing phases, each relaxed within its symmetry and searched for lower magnetic states in small cells. Those phases were picked from lists of known and predicted crystals by earlier calculations and learned potentials' estimates, so one may have been missed. Unmeasured cells that seem to be only the host with a little of the guest weren't counted."], "on HSE06": ["Our DFT code then relaxed the perfect cell and eleven of the defect's structures in HSE06, on the same lattice. The perfect cell's atoms hardly moved. The valence-band top and the gap of 2.29 eV are HSE06's by our DFT code for the crystal's own cell, whose atoms were relaxed likewise, but on a k-mesh and with its symmetry kept. That hardly changed the gap.", "At each structure's end our DFT code searched for a lower electronic state, with the net spin free. The atoms were held in that search, so it can miss a state that is lower only once they have moved. For the states that count it found none more than 0.03 eV lower.", "With r²SCAN, VASP also relaxed the states that are stable or nearly so in a larger supercell, of 96 atoms whose images lie 13.4 Å apart, and corrected them likewise. That changed their energies by −0.42 eV at +2, −0.29 eV at +1, −0.22 eV at 0, −0.09 eV at −1 and 0.00 eV at −2. HSE06 wasn't run in that cell, and its energies at those charges are given the same changes. A still larger cell might move a level by up to as much again, either way. Any other charge takes the change of the nearest one that was repeated without a trapped carrier. Where its own hole is spread and not trapped, that state takes the change of the one without it.", "As the Fermi level rises through the gap, the defect's charge goes from +2 to +1, then 0, then −1, then −2. (+2/+1) lies 0.04 eV above the valence-band top and 2.25 eV below the conduction-band bottom. (+1/0) lies 0.54 eV above the valence-band top and 1.75 eV below the conduction-band bottom. (0/−1) lies 1.14 eV above the valence-band top and 1.15 eV below the conduction-band bottom. (−1/−2) lies 2.02 eV above the valence-band top and 0.26 eV below the conduction-band bottom.", "Counting from the valence-band top, the study from r²SCAN's energies, in the same gap, has (+2/+1) at 0.16 eV; (+1/0) at 0.67 eV; (0/−1) at 1.19 eV; (−1/−2) at 2.04 eV.", "At a charge of 0, it has 4 P at 2.29 Å, where Ga had 4 P at 2.36 Å, and lies 0.3 Å off the site. At a charge of +1, with one unpaired electron and 39% of the atoms' spin on one Rh, it has 4 P at 2.29 Å, where Ga had 4 P at 2.36 Å. At a charge of −1, with three unpaired electrons and 49% of the atoms' spin on one Rh, it has 4 P at 2.34 Å, where Ga had 4 P at 2.36 Å. At a charge of +2, it has 4 P at 2.27 Å, where Ga had 4 P at 2.36 Å. At a charge of −2, with two unpaired electrons and 53% of the atoms' spin on one Rh, it has 4 P at 2.31 to 2.34 Å, where Ga had 4 P at 2.36 Å.", "The defect's own relaxation in HSE06 gained 0.01 eV at +2, 0.01 eV at +1, 0.01 eV at 0, 0.00 eV at −1, 0.00 eV at −2, 0.00 eV at −3 and 0.01 eV at −4.", "At a charge of +1 the defect can capture an electron from the conduction-band bottom, which frees 1.75 eV. The atoms then move, by 2.8 amu^½ Å in mass-weighted distance, and give 0.25 eV to phonons, so the emission peaks at 1.50 eV. Of that relaxation, 0.04 eV is the correction for the cell's size, mostly for the ions' polarisation beyond it. The motion and its forces are only those within the cell. By the forces that set off that motion, the phonons' mean energy is 28 meV, and so the Huang–Rhys factor is 8.6. That makes the band 0.20 eV wide at half its height in the cold, and 0.28 eV at 300 K. The two states' parabolas cross 2.3 eV up, which is the classical barrier to capture without light. Any error in HSE06's gap passes into these energies. Stiff modes rule the phonons' mean energy, so the Huang–Rhys factor is a lower bound. This isn't the light of a transition within Rh's own d or f shells, which wasn't calculated. This hybrid's light, as it's calculated here, wasn't checked against measurement.", "Where Rh has a partly filled d or f shell, its levels are less sure, since its starting structures and spins come from semilocal functionals, and a hybrid too can misplace such a shell. That near the valence-band top, and at so high a charge, (+2/+1) may not lie in the gap at all, given the error of the correction for the cell's size. That near the conduction-band bottom, and at so high a charge, (−1/−2) may not lie in the gap at all, given the error of the correction for the cell's size. No sure result came of the search for a distortion that traps a hole at a charge of 0, so a lower state at a charge of +1 may have been missed."], "on DD-RSH-CAM": ["Our DFT code then relaxed the perfect cell and eleven of the defect's structures in DD-RSH-CAM, on the same lattice. The perfect cell's atoms moved by up to 0.01 Å, which gained 0.01 eV, and the defect's structures were given the same moves beforehand. The valence-band top and the gap of 2.38 eV are DD-RSH-CAM's by our DFT code for the crystal's own cell, whose atoms were relaxed likewise, but on a k-mesh and with its symmetry kept. That widened the gap by 0.01 eV. DD-RSH-CAM's share of exact exchange falls from 100% at short range to 11% at long range, which is the inverse of the crystal's electronic permittivity, and is half way between at 0.4 Å.", "At each structure's end our DFT code searched for a lower electronic state, with the net spin free. The atoms were held in that search, so it can miss a state that is lower only once they have moved. For the states that count it found none more than 0.03 eV lower.", "With r²SCAN, VASP also relaxed the states that are stable or nearly so in a larger supercell, of 96 atoms whose images lie 13.4 Å apart, and corrected them likewise. That changed their energies by −0.42 eV at +2, −0.29 eV at +1, −0.22 eV at 0, −0.09 eV at −1 and 0.00 eV at −2. DD-RSH-CAM wasn't run in that cell, and its energies at those charges are given the same changes. A still larger cell might move a level by up to as much again, either way. Any other charge takes the change of the nearest one that was repeated without a trapped carrier. Where its own hole is spread and not trapped, that state takes the change of the one without it.", "As the Fermi level rises through the gap, the defect's charge goes from +2 to +1, then 0, then −1, then −2. (+2/+1) lies 0.10 eV above the valence-band top and 2.28 eV below the conduction-band bottom. (+1/0) lies 0.60 eV above the valence-band top and 1.77 eV below the conduction-band bottom. (0/−1) lies 1.08 eV above the valence-band top and 1.30 eV below the conduction-band bottom. (−1/−2) lies 2.16 eV above the valence-band top and 0.22 eV below the conduction-band bottom.", "Counting from the valence-band top, the study from r²SCAN's energies, in HSE06's gap of 2.3 eV, has (+2/+1) at 0.16 eV; (+1/0) at 0.67 eV; (0/−1) at 1.19 eV; (−1/−2) at 2.04 eV.", "At a charge of 0, it has 4 P at 2.28 Å, where Ga had 4 P at 2.37 Å, and lies 0.3 Å off the site. At a charge of +1, with one unpaired electron and 43% of the atoms' spin on one Rh, it has 4 P at 2.28 Å, where Ga had 4 P at 2.37 Å. At a charge of −1, with three unpaired electrons and 55% of the atoms' spin on one Rh, it has 4 P at 2.35 Å, where Ga had 4 P at 2.37 Å. At a charge of +2, it has 4 P at 2.26 Å, where Ga had 4 P at 2.37 Å. At a charge of −2, with two unpaired electrons and 59% of the atoms' spin on one Rh, it has 4 P at 2.31 to 2.35 Å, where Ga had 4 P at 2.37 Å.", "The defect's own relaxation in DD-RSH-CAM gained 0.03 eV at +2, 0.01 eV at +1, 0.03 eV at 0, 0.01 eV at −1, 0.01 eV at −2, 0.01 eV at −3 and 0.03 eV at −4.", "At a charge of +1 the defect can capture an electron from the conduction-band bottom, which frees 1.77 eV. The atoms then move, by 3.0 amu^½ Å in mass-weighted distance, and give 0.26 eV to phonons, so the emission peaks at 1.51 eV. Of that relaxation, 0.04 eV is the correction for the cell's size, mostly for the ions' polarisation beyond it. The motion and its forces are only those within the cell. By the forces that set off that motion, the phonons' mean energy is 28 meV, and so the Huang–Rhys factor is 9.3. That makes the band 0.20 eV wide at half its height in the cold, and 0.29 eV at 300 K. The two states' parabolas cross 2.2 eV up, which is the classical barrier to capture without light. Any error in DD-RSH-CAM's gap passes into these energies. Stiff modes rule the phonons' mean energy, so the Huang–Rhys factor is a lower bound. This isn't the light of a transition within Rh's own d or f shells, which wasn't calculated. This hybrid's light, as it's calculated here, wasn't checked against measurement.", "Where Rh has a partly filled d or f shell, its levels are less sure, since its starting structures and spins come from semilocal functionals, and a hybrid too can misplace such a shell. That near the valence-band top, and at so high a charge, (+2/+1) may not lie in the gap at all, given the error of the correction for the cell's size. That near the conduction-band bottom, and at so high a charge, (−1/−2) may not lie in the gap at all, given the error of the correction for the cell's size. No sure result came of the search for a distortion that traps a hole at a charge of 0, so a lower state at a charge of +1 may have been missed."]}, "run_times": ["HSE06 single point, with a search for lower states, in our DFT code, 2 runs (48 atoms): 100 to 204 s each on 8 vCPUs (AMD EPYC, Intel Xeon).", "HSE06 relaxation, with a search for lower states, in our DFT code, 12 runs (48 atoms): 143 to 1,378 s each on 8 vCPUs (AMD EPYC, Intel Xeon).", "HSE06 band edges of the host in our DFT code, 2 runs (8 atoms): 13 s each on 16 vCPUs (AMD EPYC).", "HSE06 relaxation of the host's own cell in our DFT code (8 atoms): 9 s on 8 vCPUs (AMD EPYC).", "DD-RSH-CAM single point, with a search for lower states, in our DFT code, 2 runs (48 atoms): 170 to 266 s each on 8 vCPUs (Intel Xeon).", "DD-RSH-CAM relaxation, with a search for lower states, in our DFT code, 12 runs (48 atoms): 154 to 966 s each on 8 vCPUs (AMD EPYC, Intel Xeon).", "DD-RSH-CAM band edges of the host in our DFT code, 2 runs (8 atoms): 11 s each on 16 vCPUs (AMD EPYC).", "DD-RSH-CAM relaxation of the host's own cell in our DFT code (8 atoms): 35 s on 8 vCPUs (Intel Xeon).", "HSE06 single point of a reference in our DFT code, 2 runs (1 to 4 atoms): 16 to 24 s each on 8 vCPUs (AMD EPYC).", "r²SCAN single point, with a search for lower states, in our DFT code, 6 runs (48 atoms): 29 to 148 s each on 8 vCPUs (AMD EPYC, Intel Xeon).", "r²SCAN single point of a reference in our DFT code, 2 runs (1 to 4 atoms): 4 to 5 s each on 8 vCPUs (AMD EPYC).", "G₀W₀ of the host in our DFT code (8 atoms): 7 s on 16 vCPUs (AMD EPYC).", "G₀W₀ of a doped supercell in our DFT code, 2 runs (48 atoms): 41 to 66 s each on 16 vCPUs (AMD EPYC)."]}